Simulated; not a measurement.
{"formula": "Sc2NiIr3", "space_group": "R-3m", "property": "electric field gradients and quadrupole couplings", "method": {"name": "r²SCAN", "program": "our DFT code", "known_error": "These runs use's own PAW data, which differ from the ground state's."}, "notes": ["The gradients are for atoms at rest. Vzz is the tensor's principal value of largest size. A coupling is the size of eQVzz/h, for the isotope's tabulated quadrupole moment Q (Stone, IAEA, INDC(NDS)-0833, 2021).", "Spin–orbit coupling is left out, which can move the gradients at and beside Ir. In our tests it moved some heavy elements' by next to nothing, and Bi's in Bi₂Se₃ by over half."], "caution": "Some of these results are doubtful; see the notes after them.", "values": {"sites": {"Sc": {"Vzz_1e21_V_per_m2": -0.71, "asymmetry": 0.0, "isotope": "45Sc", "quadrupole_coupling_size_MHz": 3.78, "highest_NQR_line_MHz": 0.811}, "Ni": {"Vzz_1e21_V_per_m2": -0.96, "asymmetry": 0.0, "isotope": "61Ni", "quadrupole_coupling_size_MHz": 3.78, "highest_NQR_line_MHz": 1.89}, "Ir": {"Vzz_1e21_V_per_m2": -24.8, "asymmetry": 0.57, "Vzz_axis": "at 45° to its shortest bond (to Ni)", "isotope": "191Ir", "quadrupole_coupling_size_MHz": 490, "highest_NQR_line_MHz": 258}}}, "structure": {"cell": {"a": 5.239, "c": 11.904}, "sites": [["Sc", "6c", 0, 0, 0.3738], ["Ni", "3a", 0, 0, 0], ["Ir", "9d", 0.5, 0, 0.5]], "relaxed_in": "r²SCAN", "starting_structure": "a guess, made by putting other elements into a known structure and scaling its cell"}, "ground_state": {"method": "r²SCAN", "program": "our DFT code", "energy_above_hull_meV_per_atom": 8, "magnetic_order": "none"}, "notes_on_the_results": {"notes": ["By Löwdin's projections in our DFT code, Ir's d orbitals hold 8.06 electrons, and dxy + dx²−y² − (dxz + dyz)/2 − dz² is +0.23, with z along the axis of Vzz. These counts move charge from anions to cations, so they compare only between sites with like neighbours, and to about 0.03 electron. A positive imbalance makes Vzz more positive, but uneven p orbitals, which aren't counted, often outweigh it.", "The gradient at Ir is less sure than the known error says.", "The gradient at Ni is less sure than the known error says. In our repeats of gradients over 0.3 × 10²¹ V/m² that passed our other checks, our DFT code's and VASP's sizes differed by over a quarter at 17 of 48 sites of Ni, against 4% of the sites of most other elements.", "At Sc and Ni, a coarser mesh of k-points may change the gradient by up to a quarter, or by 0.04 × 10²¹ V/m² where it is small."]}, "run_times": {"this_property": ["Our DFT code, r²SCAN single point with electric field gradients (6 atoms, 17×17×17 k-mesh): 66 s on 4 vCPUs (Intel Xeon).", "Our DFT code, r²SCAN single point with electric field gradients on a coarser k-mesh as a check (6 atoms, 13×13×13 k-mesh): 86 s on 4 vCPUs (Intel Xeon).", "Our DFT code, r²SCAN single point (6 atoms, 10×10×10 k-mesh): 17 s on 4 vCPUs (AMD EPYC).", "Together these used 11 vCPU-minutes."]}}